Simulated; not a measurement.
{"formula": "Fe2Sc2O7", "space_group": "Fd-3m", "property": "lattice thermal conductivity", "of": {"temperature_K": 300}, "method": {"name": "the phonons' Boltzmann equation with three-phonon, four-phonon and isotope scattering but none by electrons or spins, and wave-like tunnelling between branches, on forces from r²SCAN+U", "program": "The DFT code, phono3py 4.13 and FourPhonon 1.3, with our own scripts for the force constants", "known_error": "In our tests near 300 K, some in PBEsol, crystals that were too anharmonic for this method or had imaginary modes came out at 0.3 to 4 times the measured value."}, "notes": ["The crystal is taken as perfectly ordered, and any mixing of its elements on one kind of site, as in a solid solution, would usually lower the conductivity, and greatly if their masses differ widely.", "The forces are those of the ferromagnetic state that was calculated, at 0 K. Heat that the spins carry is left out, and so is their scattering of phonons. That scattering would lower the lattice's part, above all where the spins are disordered. In r²SCAN+U the crystal has no gap, or one of under 0.1 eV. Heat that electrons carry, which is most of a good metal's, is left out, and so is their scattering of phonons. In our test, InAs, InSb and black phosphorus, whose calculated gaps are under 0.1 eV, came within 13% of their measured conductivities. Cu, TiC and θ-TaN came within 15% of the lattice's part in published calculations that have that scattering, but W was 4 times as high. Al was about 2 to 3.5 times as high as published even without it. TiN, HfN, TaC and NbC, which were checked for their high values, were 4 to 9 times as high as published lattice parts.", "The supercells' electrons are smeared by 0.2 eV, which weakens any anomaly that comes from the Fermi surface.", "Wavevectors q are in the reciprocal axes of the conventional cell.", "The remaining notes are on the crystal's structure and ground state.", "r²SCAN+U can choose the wrong magnetic order, or give one to a crystal that really has none."], "caution": "Some of these results are doubtful; see the notes after them.", "structure": {"origin_choice": 2, "cell": {"a": 9.692}, "sites": [["Fe", "16c", 0, 0, 0], ["Sc", "16d", 0.5, 0.5, 0.5], ["O", "8b", 0.375, 0.375, 0.375], ["O", "48f", 0.3383, 0.125, 0.125]], "relaxed_in": "r²SCAN+U (U = 2.5 eV on Fe)", "starting_structure": "a guess, made by putting other elements into another crystal's structure, and relaxing or resizing it with learned potentials"}, "values": {"conductivity_W_per_m_K": null}, "ground_state": {"method": "r²SCAN+U", "program": "dft", "energy_above_hull_meV_per_atom": 96, "magnetic_order": "ferromagnetic"}, "notes_on_the_results": {"notes": ["The conductivity isn't settled, since at 300 K the calculated widths of its phonons are on average 18.9% of their frequencies, counting none as over 100%, and we trust this perturbation theory only up to 8%. The fitted force constants give no imaginary phonon.", "The solution itself came to 2.17 W/(m K), as a mean over directions. That and the figures below may be far off, and count as no values. In our tests, crystals that were too anharmonic mostly came out at 0.4 to 0.9 times their measured conductivities, but CuI at 4 times. The force constants were fitted to the forces in 32 randomly displaced supercells, without the long-range forces of Born charges, which need a gap.", "The heat capacity is 3.16 MJ/(m³ K). In displacements as large as classical thermal motion's, the cubic forces are 15% of the harmonic ones. The strongest bonds set that figure, which says little of a loosely held atom. Over all the modes, most of which carry little heat, the phonons' widths are on average 18.9% of their frequencies. Four-phonon collisions make 24% of the scattering of those that carry the heat.", "Half of the heat is carried by phonons below 111 cm⁻¹, and nine tenths below 560, in a spectrum that reaches 681. Half is carried by free paths of over 1.8 nm, in modes that hold 0.90% of the heat capacity. Half is carried by phonons that are faster than 3.6 km/s, and half by those that live longer than 0.43 ps. These medians follow whichever modes still carry the heat, so more scattering can raise them.", "By frequency, in steps of 100 cm⁻¹ from zero, the shares of the heat are 47, 13, 8, 7, 8, 10 and 7%. By branch, counted from the lowest at each wavevector, the first 6 carry 17, 17, 1, 3, 0 and 16%, and the other 60 together 45%.", "These are the 8 modes with the largest shares of the heat on this mesh of 343 wavevectors, each with its number of equivalent wavevectors, its frequency, speed and lifetime, and their joint share: branch 1 at q = (1/7, 1/7, 1/7), ×8, 39 cm⁻¹, 4.4 km/s, 7.5 ps, 10.1%; branch 2 at q = (1/7, 1/7, 1/7), ×8, 39 cm⁻¹, 4.4 km/s, 7.5 ps, 10.1%; branch 6 at q = (2/7, 0, 0), ×6, 86 cm⁻¹, 8.4 km/s, 2.9 ps, 9.8%; branch 6 at q = (2/7, 2/7, 0), ×12, 111 cm⁻¹, 7.6 km/s, 1.1 ps, 4.8%; branch 2 at q = (2/7, 0, 0), ×6, 35 cm⁻¹, 3.6 km/s, 4.7 ps, 3.0%; branch 1 at q = (2/7, 0, 0), ×6, 35 cm⁻¹, 3.6 km/s, 4.7 ps, 3.0%; branch 1 at q = (2/7, 2/7, 0), ×12, 52 cm⁻¹, 4.0 km/s, 1.7 ps, 2.1%; branch 2 at q = (3/7, 1/7, 1/7), ×24, 68 cm⁻¹, 4.3 km/s, 0.72 ps, 1.9%. The modes nearest Γ also stand for the longer waves that the mesh misses, so their shares, and those of the lowest frequencies, depend on the mesh. The four-phonon rates are sampled at random, so the lifetime and share of a mode that is scattered mostly that way can be far off.", "It would be 27% higher without four-phonon scattering, the same with one isotope of each element, and 2% higher by relaxation times. Tunnelling between modes gives 49% of it, or 1.1 W/(m K), which is left out of the shares of the heat above. Our own correction for the longest sound waves, which phono3py's mesh samples poorly, gives 8% of the conductivity. In grains of 100 nm, whose walls scatter every phonon, it is 2.04 W/(m K), or 94% as much. That includes 1.1 W/(m K) of tunnelling, which was calculated again with the walls' scattering added to the modes' widths. Of the heat in those grains, tunnelling aside, half is carried below 135 cm⁻¹ and nine tenths below 586, and the lowest three branches carry 30%. Tunnelling isn't calculated again for the mean values without four-phonon scattering and with one isotope of each element, but is held at 1.1 W/(m K).", "By the fitted force constants, the lowest optical mode at Γ is 62 cm⁻¹, with 98% of its kinetic energy on Sc; and the lowest mode of the waves that double the cell, at L, is 60 cm⁻¹, moving the atoms mostly across the wavevector, with 98% of its kinetic energy on Sc. A mode can be low because its atoms are heavy, so these shares needn't show which atom is held most loosely.", "At 300 K its phonons are strongly damped. Heat then also shifts their frequencies, which is left out, and can change the value by a third or more.", "A separate calculation of its harmonic spectrum, by frozen waves, found no imaginary mode at its own wavevectors.", "The remaining notes are on the crystal's structure and ground state.", "The Fe ions lie on a symmetry axis and, by a rough count from the net moment, may have their d level partly filled, and no run started from a Jahn–Teller distortion that alternates from ion to ion. So r²SCAN+U could have missed a gap that needs such a distortion, or an order of the orbitals or charges.", "The crystal comes out as a metal with its U, which suits insulators: a U favours moments, and an order of charges or orbitals that would open a gap can be missed."]}, "run_times": {"this_property": ["Drawing of randomly displaced supercells: 2 s on 4 vCPUs (AMD EPYC).", "r²SCAN+U single point, 36 runs (spin-polarised): from 52 s (66 atoms, 24 k-points) to 6.6 min (110 atoms, 50 k-points) on 16 vCPUs, summing to 77 min.", "phono3py and FourPhonon, phonon Boltzmann transport with three-phonon scattering and randomly sampled four-phonon processes, after a fit of force constants to given forces (22 atoms, 343 three-phonon q-points): 92 s on 16 vCPUs (AMD EPYC).", "Together these used 21 vCPU-hours."]}}